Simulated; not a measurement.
{"formula": "CuCrF5", "space_group": "C2/m", "property": "altermagnetism and spin splitting", "method": {"name": "r²SCAN+U (U = 3 eV on Cu and 1 eV on Cr)", "program": "dft", "known_error": "Its classing of a given order agreed with a second analysis for all 137 antiferromagnets in our tests, so it is as sure as the calculated order and structure."}, "notes": ["In the calculated order, spins are opposed in all of the Cr–Cu pairs at 3.47 Å and in none at 3.77 Å. The real crystal's pattern can be another.", "The remaining notes are on the crystal's structure and ground state.", "In our tests on five chlorides and bromides, the gap in r²SCAN with a U was up to 1.5 eV too narrow. We have tested no fluoride, whose gap may be several eV too narrow.", "r²SCAN+U can choose the wrong magnetic order, or give one to a crystal that really has none.", "With a U, an order of the d orbitals can distort a crystal far more than it really does."], "structure": {"cell": {"a": 6.939, "b": 7.532, "c": 3.785, "beta": 114.61}, "sites": [["Cu", "2a", 0, 0, 0], ["Cr", "2b", 0, 0.5, 0], ["F", "2d", 0, 0.5, 0.5], ["F", "4g", 0, 0.248, 0], ["F", "4i", 0.1973, 0, 0.7626]], "relaxed_in": "r²SCAN+U (U = 3 eV on Cu and 1 eV on Cr)", "starting_structure": "a calculated one from the Alexandria database"}, "values": {"is_altermagnet": false, "largest_spin_moment_within_a_sphere_μB": 2.39}, "ground_state": {"method": "r²SCAN+U", "program": "dft", "energy_above_hull_meV_per_atom": 39, "magnetic_order": "antiferromagnetic"}, "notes_on_the_results": {"notes": ["It isn't an altermagnet, since a translation takes one spin's atoms to the other's, which makes the two spins' bands the same at every k-point. None of the orders that were searched is one.", "The remaining notes are on the crystal's structure and ground state.", "The crystal's relaxation began in space group Immm with 7 atoms in the primitive cell, and didn't keep that symmetry."]}}